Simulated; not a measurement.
{"formula": "PaFe4P12", "space_group": "Im-3", "property": "band gap", "method": {"name": "HSE06, without phonons or spin–orbit coupling", "program": "dft", "known_error": "We have no test on such magnets, and in our tests on four magnetic dioxides of actinides HSE06 missed the measured gap by 0.3 eV on average."}, "notes": ["The least direct gap is taken within one spin.", "If this gap lies between the filled and the empty d levels of Fe, HSE06 may overstate it, since in pyrite it sets such levels over 1 eV farther apart than GW does (Zhang and Jiang, 2021, Front. Chem. 9, 747972).", "Spin–orbit coupling, which is left out, splits the 5f bands of protactinium, and may change this gap markedly.", "HSE06 with spin–orbit coupling isn't set up here for magnets.", "The remaining notes are on the crystal's structure and ground state.", "Few compounds of Pa have been made, so a missing competing phase is likelier than usual.", "A partly filled 5f shell has several states in r²SCAN, and a calculation can end in one that is up to 0.1 eV per atom above the lowest, with another gap and another ranking of the magnetic orders.", "The ground state's two gaps alone don't show whether spin–orbit coupling has inverted the bands.", "r²SCAN can choose the wrong magnetic order, or give one to a crystal that really has none."], "caution": "The crystal's structure or ground state is in some doubt; see the notes after the results.", "structure": {"cell": {"a": 7.755}, "sites": [["Pa", "2a", 0, 0, 0], ["Fe", "8c", 0.25, 0.25, 0.25], ["P", "24g", 0, 0.1511, 0.3501]], "relaxed_in": "r²SCAN", "starting_structure": "a calculated one from the Alexandria database"}, "values": {"band_gap_eV": 1.11, "gap_type": "between opposite spins", "valence_top_at": "Γ", "conduction_bottom_at": "N", "least_direct_gap_eV": 1.29, "least_direct_gap_at": "N", "band_gap_with_spin_orbit_eV": null, "sizes_of_the_largest_moments_within_atomic_spheres_μB": {"Pa": 0.88}}, "ground_state": {"method": "r²SCAN", "program": "dft", "energy_above_hull_meV_per_atom": 0, "band_gap_eV": 0.17, "band_gap_with_spin_orbit_eV": 0.12, "magnetic_order": "ferromagnetic", "kind_of_order_is_decided_in_this_method": false}, "notes_on_the_results": {"notes": ["The valence top is in the minority spin, and the conduction bottom in the other.", "The remaining notes are on the crystal's structure and ground state.", "The ground state's moments on protactinium are the spins alone, without the orbital moments that spin–orbit coupling brings. The real moments on protactinium, and their order, may be quite different, or they may vanish.", "A distortion to a lower symmetry shifts atoms by up to 0.01 Å, which is averaged out in the structure that is given."]}, "run_times": {"this_property": ["HSE06 single point with band energies, 3 runs (17 atoms, 3×3×3 k-mesh, spin-polarised): from 3.5 min to 9.5 min (both of those: bands at 10 k-points) on 16 vCPUs, summing to 18 min.", "PBEsol+U single point, with its SCF unconverged (17 atoms, 16 k-points, spin-polarised): 79 s on 4 vCPUs (Intel Xeon).", "PBEsol+U single point, 2 runs (17 atoms, 16 k-points, spin-polarised): 16 to 60 s each on 4 vCPUs (Intel Xeon).", "PBEsol+U search for the lowest filling of the orbitals (17 atoms, 16 k-points, spin-polarised, light settings): 69 s on 4 vCPUs (Intel Xeon).", "Together these used 5.0 vCPU-hours."]}}